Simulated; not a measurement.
{"formula": "Ba2MnPdO6", "space_group": "R-3m", "property": "orbital make-up of the electronic states", "method": {"name": "r²SCAN+U (U = 1.7 eV on Mn), with Löwdin's projections of the states", "program": "our DFT code", "known_error": "In our tests on eleven compounds of Cr to Ni, VASP's U, which acts on other orbitals than our DFT code's, gave the d states 1 to 9 points more of the valence edge, in one made the lowest empty state another band's, and moved the d states' centre up by up to 0.4 eV and the anion's p down by up to 0.6 in the five where those were compared, while another choice of orbitals often changes a share by 10 to 60% of itself."}, "notes": ["Our DFT code projects the states on free atoms' orbitals, made orthogonal by Löwdin's method, and our own script averages over energy, so counts and shares are approximate.", "A shell's centre is the mean energy of the middle 80% of its filled states, over all its element's atoms, and its marks are the means around their 10% and 90% points. Its count includes its share of the bonds, so a formally empty shell has one too.", "What a shell has below the lowest energy that is counted, as in the 2s bands of N, O and F, is left out, so its count can be short.", "Energies are from the valence-band top, and states are counted down to −12 eV, or −17 for Ba 5p. A shell may have gaps between its marks, so its centre is a mean and needn't be a level. Weight in a distant band can pull a mark far out, and the centre too.", "The U lowers the filled states of the shell that it acts on and raises the empty ones, so these figures depend on its size.", "The shares of the highest filled and the lowest empty state are means over any states that are degenerate with them. Those within 0.3 eV can differ, since a flatter band nearby can outweigh that state.", "The rest of the states lies in shells that aren't named, such as most elements' outer s, or in no orbital, as between the atoms. Most metals' empty p shells aren't projected on, so their neighbours' counts and shares take in part of that weight.", "The empty d shell of Ba is projected on for the shares, and not for the counts.", "The d shell of Ba is wide enough to take in part of the neighbours' states, so its weight in the filled states can be too high.", "These states are calculated without spin–orbit coupling, which would split Ba 5p.", "The remaining notes are on the crystal's structure and ground state.", "In our tests on oxides, the gap in r²SCAN with a U missed measured ones by 0.5 eV on average, and was about as often too wide as too narrow.", "r²SCAN+U can choose the wrong magnetic order, or give one to a crystal that really has none."], "caution": "The crystal's structure or ground state is in some doubt; see the notes after the results.", "values": {"filled_shells": {"Ba 5p": {"electrons_per_atom": 5.9, "centre_eV": -10.72, "lower_mark_eV": -11.1, "upper_mark_eV": -9.4}, "Mn 3d": {"electrons_per_atom": 4.8, "centre_eV": -4.07, "lower_mark_eV": -6.0, "upper_mark_eV": -1.3}, "Pd 4d": {"electrons_per_atom": 7.9, "centre_eV": -4.12, "lower_mark_eV": -5.9, "upper_mark_eV": -0.6}, "O 2p": {"electrons_per_atom": 5.1, "centre_eV": -2.54, "lower_mark_eV": -5.5, "upper_mark_eV": -0.5}}, "shares_within_0.3_eV_of_the_valence_band_top_percent": {"O 2p": 73, "Pd 4d": 19, "Ba 5d": 3, "Mn 3d": 2, "the rest": 2}, "shares_within_0.3_eV_of_the_conduction_band_bottom_percent": {"O 2p": 40, "Pd 4d": 25, "Mn 3d": 25, "Ba 5d": 2, "the rest": 8}, "shares_of_the_highest_filled_state_percent": {"O 2p": 72, "Pd 4d": 20, "Mn 3d": 3, "Ba 5d": 2, "the rest": 3}, "shares_of_the_lowest_empty_state_percent": {"O 2p": 39, "Pd 4d": 26, "Mn 3d": 26, "Ba 5d": 2, "the rest": 8}}, "structure": {"cell": {"a": 5.717, "c": 28.336}, "sites": [["Ba", "6c", 0, 0, 0.1227], ["Ba", "6c", 0, 0, 0.2902], ["Mn", "3a", 0, 0, 0], ["Mn", "3b", 0, 0, 0.5], ["Pd", "6c", 0, 0, 0.4099], ["O", "18h", 0.149, 0.851, 0.4574], ["O", "18h", 0.1569, 0.8431, 0.04]], "relaxed_in": "r²SCAN+U (U = 1.7 eV on Mn)", "starting_structure": "a calculated one from the Alexandria database"}, "ground_state": {"method": "r²SCAN+U", "program": "our DFT code", "energy_above_hull_meV_per_atom": 52, "magnetic_order": "antiferromagnetic", "kind_of_order_is_decided_in_this_method": false}, "notes_on_the_results": {"notes": ["The highest energy at which Ba 5p holds most of the states is −10.32 eV, and the next band begins 3.55 eV above that.", "The remaining notes are on the crystal's structure and ground state.", "The magnetic order is undecided, since the lowest states are too close to rank with confidence."]}, "run_times": {"this_property": ["Our DFT code, r²SCAN+U single point with density of states, 2 runs (40 atoms, 45 k-points, 360-point k-mesh for the density of states, spin-polarised): 4.4 to 4.8 min each on 16 vCPUs (AMD EPYC).", "Of these, the runs added for the analysis of the shells (methods run: r²SCAN+U) used 77 vCPU-minutes.", "Of these, the runs added for the analysis of the band edges (methods run: r²SCAN+U) used 71 vCPU-minutes.", "A calculation may also rest on runs that weren't added for it."]}}